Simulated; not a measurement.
{"formula": "Mo2CoB2", "space_group": "Immm", "property": "Bader charges", "method": {"name": "r²SCAN, with Bader's analysis of the density", "program": "our DFT code", "known_error": "In our tests on over 100 crystals, our DFT code's and VASP's mean charges of an element differed by 0.01 e in the median, and by about 0.3 e at most, in perchlorates, where our DFT code's match a calculation with all the electrons."}, "notes": ["A Bader charge is not an oxidation state: in a salt it's usually smaller, and in an alloy it also counts how the atoms share the space.", "Our own script averages the atoms' charges, and gives any maximum of the density on a bond between two like atoms of a non-metal or metalloid to those atoms.", "Electrons between the atoms, as in an electride, count as an atom's unless the density has a maximum there."], "values": {"mean_charges_e": {"Mo": 0.84, "Co": -0.25, "B": -0.72}, "mean_basin_volumes_Å3": {"Mo": 12.3, "Co": 10.1, "B": 8.0}}, "structure": {"cell": {"a": 3.155, "b": 4.538, "c": 7.078}, "sites": [["Mo", "4i", 0, 0, 0.2994], ["Co", "2b", 0, 0.5, 0.5], ["B", "4g", 0, 0.2942, 0]], "relaxed_in": "r²SCAN", "starting_structure": "a calculated one from the Materials Project"}, "ground_state": {"method": "r²SCAN", "program": "our DFT code", "energy_above_hull_meV_per_atom": 0, "magnetic_order": "none"}, "run_times": {"this_property": ["Our DFT code, r²SCAN single point with Bader charges (5 atoms, 1,728 k-points): 28 s on 4 vCPUs (AMD EPYC)."]}}